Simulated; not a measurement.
{"step": "Ir(CH2CHCHCH2)(Cp)* → Ir(cyclo[CCHCHCHCH])(CH2CHCHCH2)* + H*", "abbreviations": {"Cp": "cyclopentadienyl, C5H5"}, "face": "Ir(211)", "about": "Part of a network of reactions for the thermal atomic layer deposition of Ir on itself. The slab was cut from the crystal at rev-vdW-DF2's lattice (a = 3.859 Å), and is 8.5 Å thick, with its lowest 50% of atoms held. It has (111) terraces three atoms wide, between (100) steps. In rev-vdW-DF2's tests of this slab with Cl, CO and an adatom, a finer k-mesh than the energies' moved an energy of adsorption by up to 0.008 eV (0.4%), a wider cell (where the site was the same) by 0.009 eV (0.5%), and more held layers by 0.02 eV (1.2%), where the percentages are of those energies' mean size.", "method": "Plane-wave PAW DFT in our DFT code. rev-vdW-DF2 made the structures and vibrations, from starts that learned potentials proposed, and r²SCAN+rVV10, optB88-vdW and RPBE are single points on those structures. optB88-vdW is close kin to rev-vdW-DF2, so their agreement shows little, and RPBE has no dispersion, so it binds large fragments too weakly. A star marks what is adsorbed. Each fragment is alone in its cell on a clean face, where a film that grows is crowded and rough. Energies are electronic, with no zero-point energy unless they say so. The slab is Ir120, with its lowest 60 atoms held, in a cell of 1.82 nm² by 27.5 Å, with a dipole correction. Its k-mesh is 2×2 shifted for structures and 2×2 shifted for energies, which are extrapolated from a Gaussian smearing of 0.2 eV. Each energy had a search for lower electronic states. rev-vdW-DF2's also tested for a magnet, and the other methods have spin only where it found one. Wavenumbers are with the slab held still, so by the reduced mass the stretch of a bond to one of its atoms is too low, by up to about half where that atom is much the lighter. Reactants and products are each at their lowest found, and apart, from runs that aren't among those timed here. For a metal complex that any cycle doses, a whole silane, H2, O2, O3 and N2O, that is only among the forms in which it lands from the gas. Free molecules and solids were relaxed in rev-vdW-DF2 too, in cells and meshes of their own, and each method has one cutoff for them and the slab. Atoms count as bonded within 1.22 times the sum of their covalent radii plus 0.1 Å, and hollows of different stacking aren't told apart.", "search": "The learned potential PET-MAD began 18 scans and 40 guesses with the bonds half made, and refined the lowest, which it also tried at 24 other places. Another learned potential climbed from 32 copies of the lowest tops. A second search began from a low pose of Ir(CH2CHCHCH2)(Cp)* that DFT had relaxed. DFT tried 2 of the lowest paths, and a lower one may exist. Moves between sites and conformers are taken to be faster than the step. One calculator jumped between all these structures, which is the likely cause of any warning on its trajectory's energy.", "known_errors": ["Against 15 barriers of small molecules on Ru, Rh, Ir and NiAl, derived from measurements (three are those of functionals that match molecular beams, one of them RPBE), the mean absolute error was 0.41 eV (46% of the mean size) in rev-vdW-DF2, 0.50 (55%) in r²SCAN+rVV10, 0.35 (39%) in optB88-vdW and 0.16 (18%) in RPBE. On average rev-vdW-DF2 put the 7 from the gas 0.56 eV (77%) too low, the 5 splittings on the surface 0.29 eV (31%) too low and the 3 recombinations 0.28 eV (22%) too high. In rev-vdW-DF2, 29 differences between them of over 0.2 eV (0.87 on average) were 58% off, and 86% had the right sign. So rev-vdW-DF2 missed our pass mark (0.2 eV and 25%, with differences under 50% off and 85% right in sign). RPBE met it. Trends between faces are barely tested. No measured case had a halogen, a precursor or a large ligand, or was on Mo or a silicide.", "In all 26 whole reactions that were checked against tabulated enthalpies (of metal halides, carbonyls and RuO₄), all four methods put the way from the gaseous precursor to the film too far uphill, by a mean 1.6 to 1.9 eV a molecule (47% to 57% of the mean size). Their spread doesn't show this error, and how it's shared among the steps is unknown.", "A random 162 steps were searched again on PET-MAD alone, about three times as hard and from another seed. In rev-vdW-DF2 its top was over 0.1 eV lower (about 14% of a typical barrier) in 24, and that much higher in 11. Only 10 of the lower ones were converged saddles that lead to the products, and those were at most 0.5 eV lower.", "As a test of the program alone, VASP made r²SCAN+rVV10 single points on the same structures for 1099 steps of smaller fragments without spin. Its barriers differed from our DFT code's by a mean 0.004 eV (0.6% of their mean size), and by at most 0.03."], "outcome": "The top is a saddle that was converged on DFT's forces, with a negative curvature along its mode. DFT relaxations from its two sides gave the structures before and after it. Those could stop at 0.05 eV/Å, so either may be a shelf and no true minimum.", "top_above_the_reactants_eV": {"r²SCAN+rVV10": 0.3, "optB88-vdW": 0.35, "RPBE": 0.35}, "top_above_the_free_molecule_eV": {"rev-vdW-DF2": -4.16, "r²SCAN+rVV10": -4.81, "optB88-vdW": -3.95, "RPBE": -1.49, "range": "3.32 eV, 92% of their mean size (0.86 eV without RPBE)", "signs": "agree"}, "reaction_energy_eV": {"rev-vdW-DF2": -1.86, "r²SCAN+rVV10": -2.02, "optB88-vdW": -1.79, "RPBE": -2.0, "range": "0.23 eV, 12% of their mean size (0.23 eV without RPBE)", "signs": "agree"}, "rates": {"about": "By transition-state theory, at kT/h over the highest in free energy of the top and the two sides, with no tunnelling, diffusion or count of equivalent paths. Where two fragments meet, a constant is per site, and is to be multiplied by both coverages. The adsorbate's atoms vibrate harmonically on a rigid slab, with imaginary modes and those under 50 cm⁻¹ raised to that, which understates the entropy of what is loosely bound.", "°C": [200, 300, 400], "forward": {"rev-vdW-DF2_zero_point_change_to_the_top_eV": -0.15, "rev-vdW-DF2_prefactor_over_the_top_at_300_°C_per_s": "8.4e+12", "log10_rate_constant_per_s": {"rev-vdW-DF2": [11.2, 11.5, 11.8], "r²SCAN+rVV10": [11.3, 11.6, 11.9], "optB88-vdW": [10.7, 11.2, 11.5], "RPBE": [10.7, 11.1, 11.5], "range": [0.6, 0.5, 0.4], "range_without_RPBE": [0.6, 0.4, 0.4]}}, "backward": {"rev-vdW-DF2_zero_point_change_to_the_top_eV": -0.03, "rev-vdW-DF2_prefactor_over_the_top_at_300_°C_per_s": "5.7e+12", "log10_rate_constant_per_s": {"rev-vdW-DF2": [-10.0, -6.0, -3.2], "r²SCAN+rVV10": [-11.6, -7.3, -4.3], "optB88-vdW": [-9.7, -5.8, -3.0], "RPBE": [-12.0, -7.7, -4.6], "range": [2.3, 1.9, 1.6], "range_without_RPBE": [1.9, 1.5, 1.3]}}, "from_the_gas": {"about": "Of an ideal gas that is trapped at every collision, and then either leaves or takes this step, on 15 sites a nm².", "collisions_per_site_and_s_at_10_Pa": [4600.0, 4200.0, 3800.0], "log10_chance_per_collision": {"rev-vdW-DF2": [0.0, 0.0, 0.0], "r²SCAN+rVV10": [0.0, 0.0, 0.0], "optB88-vdW": [0.0, 0.0, 0.0], "RPBE": [0.0, 0.0, 0.0], "range": [0.0, 0.0, 0.0], "range_without_RPBE": [0.0, 0.0, 0.0]}}}, "in_rev-vdW-DF2": {"apart": {"Ir(CH2CHCHCH2)(Cp)*": "Ir to 5 Ir; C to 1 Ir (×5)", "Ir(cyclo[CCHCHCHCH])(CH2CHCHCH2)*": "Ir to 5 Ir; C to 1 Ir (×8)", "H*": "H to 2 Ir"}, "along_the_path": {"before": {"parting_C14–H15_Å": 1.12, "bonded": "Ir to 5 Ir; C to 1 Ir (×5)"}, "top": {"eV_against_the_top_on_the_structures_mesh": 0.0, "parting_C14–H15_Å": 1.53, "bonded": "Ir to 5 Ir; C to 1 Ir (×4); C to 2 Ir; H to 1 Ir"}, "after": {"eV_against_the_top_on_the_structures_mesh": -0.69, "parting_C14–H15_Å": 2.86, "bonded": "Ir to 5 Ir; C to 1 Ir (×4); C to 2 Ir; H to 2 Ir"}}, "at_the_top": {"bonds_to_the_slab_Å": {"Ir1–Ir(s)": [2.65, 2.66, 2.69, 2.74, 2.86], "C2–Ir(s)": [2.15], "C5–Ir(s)": [2.29], "C9–Ir(s)": [2.14], "C12–Ir(s)": [2.14], "C14–Ir(s)": [2.14, 2.14], "H15–Ir(s)": [1.68]}, "own_bonds_Å": {"C2–C5": 1.44, "Ir1–C7": 2.26, "C5–C7": 1.52, "C7–C9": 1.51, "C12–C14": 1.47, "Ir1–C16": 2.37, "C14–C16": 1.49, "Ir1–C18": 2.17, "C16–C18": 1.43, "Ir1–C20": 2.35, "C12–C20": 1.48, "C18–C20": 1.44}, "bader_charge_e": -0.25, "bader_charges_e": {"Ir1": 0.22, "C2": -0.12, "C5": -0.08, "C7": -0.08, "C9": -0.11, "C12": -0.08, "C14": -0.2, "C16": -0.06, "C18": -0.09, "C20": -0.08}, "work_function_eV": {"clean": 5.53, "with_it": 4.7}, "d_band_centre_of_the_bonded_atoms_when_clean_eV": -2.08, "largest_move_of_a_slab_atom_Å": 0.2, "wavenumbers_cm-1": "870i 84 102 114 121 142 167 183 207 244 272 301 316 344 392 424 433 454 527 576 578 596 727 736 754 770 775 792 808 832 876 888 913 935 954 956 975 1025 1035 1046 1063 1104 1108 1161 1218 1223 1252 1318 1339 1350 1391 1424 1838 2851 2902 2985 2987 2997 3074 3076 3086 3105 3121", "structure_Å": "Ir1 0.00 0.00 0.88; C2 4.34 -0.90 2.26; H3 4.38 -1.96 2.52; H4 5.09 -0.29 2.76; C5 3.07 -0.30 1.96; H6 2.98 0.77 2.21; C7 1.75 -1.04 1.87; H8 1.32 -1.07 2.90; C9 1.92 -2.44 1.36; H10 2.66 -3.01 1.94; H11 0.98 -3.01 1.37; C12 -2.51 1.01 2.17; H13 -3.51 0.95 2.58; C14 -1.95 2.19 1.49; H15 -2.67 3.50 1.80; C16 -0.48 2.14 1.78; H17 0.20 2.94 1.52; C18 -0.20 1.11 2.73; H19 0.67 1.04 3.38; C20 -1.37 0.28 2.77; H21 -1.50 -0.58 3.43; Ir(s) -0.26 1.25 -1.44; Ir(s) 0.27 -1.45 -1.33; Ir(s) 2.13 0.39 -0.71; Ir(s) -2.51 0.72 0.05; Ir(s) -1.94 -1.91 0.03; Ir(s) 4.44 -0.58 0.14; Ir(s) 2.68 -2.39 -0.64; Ir(s) -2.98 3.50 0.15"}}, "notes": ["Whatever has over nine atoms other than H is in a wider cell than the rest. Each energy is taken against its own cell's clean slab."], "doubts": ["Some of these results are doubtful; see the notes after them."], "notes_on_the_results": {"doubts": ["Ir(cyclo[CCHCHCHCH])(CH2CHCHCH2)* has a ring that lies on the slab, and holds its Ir by only one carbon, so it's well on the way to splitting."]}, "run_times": ["a search for a fragment's poses with the learned potential PET-MAD (141 atoms): 1,799 s on 16 vCPUs (AMD EPYC).", "a search for a step's saddles with the learned potential PET-MAD, 3 runs (141 atoms): 1,741 to 3,980 s each on 16 vCPUs (AMD EPYC, Intel Xeon).", "rev-vdW-DF2 search for a saddle and its ends in our DFT code, with the learned potential PET-MAD choosing the steps, 4 runs (141 atoms): 1,620 to 5,060 s each on 16 vCPUs (AMD EPYC, Intel Xeon).", "rev-vdW-DF2 relaxation of a slab in our DFT code (120 atoms): 117 s on 16 vCPUs (AMD EPYC).", "rev-vdW-DF2 single point on a slab in our DFT code, with a search for lower electronic states, 3 runs (120 to 141 atoms): 104 to 699 s each on 16 vCPUs (AMD EPYC).", "r²SCAN+rVV10 single point on a slab in our DFT code, with a search for lower electronic states, 2 runs (120 to 141 atoms): 311 to 600 s each on 16 vCPUs (AMD EPYC, Intel Xeon).", "optB88-vdW single point on a slab in our DFT code, with a search for lower electronic states, 2 runs (120 to 141 atoms): 120 to 145 s each on 16 vCPUs (AMD EPYC, Intel Xeon).", "RPBE single point on a slab in our DFT code, with a search for lower electronic states, 2 runs (120 to 141 atoms): 76 to 166 s each on 16 vCPUs (AMD EPYC, Intel Xeon).", "searches for saddles and their ends with a learned potential, and not DFT (141 atoms): 44 s on one shared H100.", "rev-vdW-DF2 force constants of an adsorbate by finite differences in our DFT code, 4 runs (141 atoms): 2,020 to 4,137 s each on 16 vCPUs (Intel Xeon)."]}